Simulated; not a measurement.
{"material": "amorphous SiO₂/largely crystalline HfO₂ with an oxide layer of Eu", "family": "dipole layers between amorphous silica and largely crystalline hafnia", "design": {"dopant": "Eu", "codopant": null, "share": 50}, "added_cations_1e14_per_cm2": {"Eu": 7.26}, "method": "Learned potentials made this structure. NEP89 quenched the two films, and PET-MAD relaxed them, and then, with every mass set to 25 u, melted the middle of the stack at 5000 K, held it at 3200 K for 4.5 ps, cooled it to 1400 K in 9 ps and then to 100 K, and relaxed it. r²SCAN in VASP at 420 eV (PAW, Γ point, dipole correction) then relaxed it for up to 12 steps, towards 0.12 eV/Å. Atoms tagged 0 stayed where the potentials put them, and those tagged 2 moved as one body. A threshold shift is the vacuum step of a blank, which is the same stack with a layer of HfO₂, less this stack's. The learned potential is poor for open 4f shells, so it melted Y in place of Eu, and only the DFT relaxation tells the two apart. There Eu is trivalent, with its 4f electrons held in the core, so their levels are left out of the gap. Our DFT code has no PAW file of Eu, Gd or Yb with 4f in the core, so VASP calculated these cells. The undoped ones are our DFT code's.", "check_against_measurements": "This method missed its check: for six elements, differences between mean shifts were 0.32 V off, where 0.25 was allowed and predicting no change gives 0.44. That supports a large change's direction, and not its size. The other quantities are unchecked. No measured shift was compared for Eu.", "limits": "There is no silicon channel, gate metal or fixed charge, and the layer was put at the interface by hand. The potentials have no explicit long-range electrostatics. PET-MAD's energies favour large dipoles more than r²SCAN's do, so it probably exaggerates differences between layers. The slab's free faces can set its gap. The melt's height is fixed by an assumed volume for each oxide, which the added thickness mostly repeats.", "note": "This is one small glass. Its step scatters from glass to glass by 0.6 to 1.2 V, depending on the layer, so only the mean of many is a prediction. A state's shares are of its weight inside VASP's PAW spheres, and another division would give other shares.", "zero_of_the_shifts": "The blank only adds HfO₂ to HfO₂, which should shift nothing, yet its vacuum step lies 0.26 ± 0.05 V from that of the stack with no layer, for an unknown cause. So the zero of these shifts is unsure by about that much, and those from the blank were mostly more negative than the measured ones.", "threshold_shift_of_all_cells_V": {"mean": -0.406, "standard_error": 0.071, "cells": 128, "mean_from_the_stack_with_no_layer": -0.141}, "r2SCAN": {"vacuum_step_hafnia_less_silica_eV": -2.063, "slab_gap_eV": 3.658, "highest_filled_state_shares": {"Si": 0.01, "O": 0.93, "Hf": 0.01, "Eu": 0.06}, "lowest_empty_state_shares": {"Si": 0.0, "O": 0.15, "Hf": 0.85, "Eu": 0.0}, "threshold_shift_V": 0.463, "largest_force_left_eV_per_angstrom": 0.142, "dopants": {"Eu": {"effective_coordination_number": 5.29, "oxygen_bond_angstrom": 2.3, "share_of_its_oxygens_on_Si": 0.59, "share_of_its_oxygens_on_Hf": 0.47}}, "Si_O_Si_bridges": 39, "oxygens_on_one_Si": 18, "O_O_bonds": 0}, "structure_from_the_learned_potentials": {"cell_angstrom": [10.5, 10.5, 29.0], "elements": "Si Si Si Si O Si O O O O O O O O Si O Si O O O O Si Si O Si O Si Si O Si O Si O O Si O O Si Si O Si O O O Si O Si O O O O O O O O Si O O O Si O O O O O O Si O O O Si O O O O Hf Hf Hf O O Hf O Hf O Hf O O Hf O O Hf Hf O O Hf Hf O O Hf Hf O O O O Hf O O Hf O Hf O O Hf O O O O O O O Hf O O O O Hf Hf O O O O O Hf Hf O O O O O O O O Hf Hf Eu Eu O O O Eu Eu Eu O O Eu O Eu O O Eu O O O O", "tags": "10110101010010101001100110010000001010010001110011011111001011010101111012222222211112211112212111111122111221212121221211121121221112221212222211111111111111111111", "positions_angstrom": [[5.733, 10.334, 14.739], [0.029, 0.477, 6.124], [3.016, 5.696, 13.43], [1.991, 0.292, 9.668], [0.359, 4.674, 5.485], [0.893, 1.697, 11.898], [9.82, 3.483, 7.507], [10.032, 1.6, 11.104], [0.684, 6.24, 7.695], [7.183, 0.28, 15.363], [0.181, 1.954, 5.473], [3.672, 9.9, 7.776], [9.972, 7.423, 10.072], [10.15, 7.222, 5.496], [4.432, 3.88, 9.467], [7.643, 7.976, 5.574], [10.308, 6.144, 9.106], [6.54, 6.491, 7.372], [8.519, 3.264, 5.204], [5.512, 10.37, 9.763], [6.022, 8.615, 16.658], [5.299, 6.483, 8.384], [2.772, 0.63, 7.175], [2.106, 6.682, 14.338], [8.578, 1.519, 10.423], [7.267, 3.893, 7.426], [9.726, 9.904, 8.645], [1.718, 4.502, 10.973], [4.418, 3.445, 7.875], [9.18, 8.419, 6.0], [9.658, 9.838, 5.325], [4.358, 3.107, 6.305], [4.987, 6.878, 5.293], [2.139, 1.494, 8.403], [8.565, 5.297, 13.26], [1.559, 10.446, 6.333], [6.057, 5.121, 18.345], [0.732, 6.16, 6.065], [6.57, 6.749, 5.784], [5.043, 7.928, 9.089], [3.713, 6.039, 5.956], [9.44, 8.628, 7.62], [3.912, 6.239, 7.56], [5.171, 3.158, 10.69], [4.403, 9.427, 9.154], [7.764, 8.521, 11.293], [8.556, 4.02, 8.381], [9.779, 0.637, 7.569], [7.583, 1.289, 11.689], [1.174, 3.313, 12.061], [2.232, 6.563, 5.563], [2.091, 1.206, 10.976], [5.324, 5.332, 9.533], [9.984, 8.088, 12.695], [8.339, 2.929, 9.606], [9.056, 7.612, 11.468], [7.074, 5.351, 5.133], [8.817, 5.601, 8.704], [8.202, 3.794, 12.834], [9.993, 3.36, 5.896], [0.487, 5.008, 10.058], [0.959, 0.748, 13.218], [3.708, 4.437, 5.608], [0.646, 9.915, 9.409], [3.584, 1.677, 6.216], [4.565, 5.902, 13.011], [7.146, 3.866, 5.802], [2.875, 4.076, 9.929], [3.056, 9.606, 10.072], [8.579, 0.079, 9.612], [0.598, 0.929, 14.838], [5.812, 2.971, 5.571], [2.218, 3.352, 18.964], [0.785, 6.724, 23.814], [7.788, 6.724, 23.807], [4.288, 0.105, 22.336], [6.037, 2.77, 23.437], [7.788, 0.107, 22.338], [6.037, 4.24, 22.044], [9.54, 6.769, 21.851], [9.537, 2.769, 23.443], [5.527, 0.874, 13.472], [6.081, 4.492, 15.734], [7.765, 3.874, 16.55], [0.806, 10.014, 17.904], [6.039, 6.768, 21.851], [9.538, 4.241, 22.053], [4.096, 4.275, 18.435], [8.43, 6.098, 11.843], [4.245, 5.536, 20.223], [6.656, 7.544, 15.116], [7.788, 5.355, 22.334], [7.784, 3.917, 23.864], [0.806, 6.114, 20.061], [0.788, 5.357, 22.339], [8.059, 4.313, 18.448], [7.518, 7.938, 19.18], [9.997, 8.609, 18.542], [0.805, 4.734, 18.375], [2.719, 1.541, 19.697], [2.69, 5.759, 18.165], [8.527, 8.001, 15.688], [2.534, 1.521, 21.854], [2.536, 9.493, 22.053], [9.362, 1.526, 19.68], [0.794, 0.576, 20.013], [4.245, 0.232, 20.217], [0.786, 0.107, 22.34], [6.039, 1.518, 21.854], [6.057, 6.69, 19.717], [2.534, 6.772, 21.856], [9.908, 3.377, 19.048], [4.288, 5.356, 22.335], [4.569, 7.95, 19.322], [4.289, 6.722, 23.809], [2.167, 8.558, 18.426], [9.536, 9.492, 22.048], [4.288, 3.915, 23.862], [2.558, 0.608, 17.967], [6.038, 9.49, 22.047], [6.064, 1.274, 19.741], [7.848, 0.259, 20.272], [7.84, 5.563, 20.238], [0.787, 1.475, 23.814], [9.924, 5.547, 14.049], [9.344, 7.122, 19.671], [2.537, 2.769, 23.44], [9.549, 0.629, 17.933], [7.786, 9.166, 23.864], [0.784, 9.167, 23.865], [9.445, 5.814, 18.196], [4.544, 3.451, 16.619], [2.733, 7.076, 19.65], [2.536, 8.02, 23.441], [4.288, 9.164, 23.863], [0.788, 3.918, 23.867], [5.884, 8.928, 13.869], [7.788, 1.475, 23.813], [4.562, 2.661, 19.514], [4.287, 1.473, 23.808], [2.538, 4.242, 22.05], [9.537, 1.52, 21.857], [6.038, 8.018, 23.437], [9.536, 8.019, 23.437], [0.776, 3.875, 14.623], [0.115, 7.629, 14.606], [5.379, 6.253, 15.909], [7.26, 5.739, 14.169], [2.918, 4.159, 14.089], [7.679, 1.94, 13.88], [5.972, 4.574, 12.113], [3.914, 2.224, 14.81], [1.794, 1.911, 15.329], [4.417, 0.123, 15.652], [7.899, 9.512, 17.374], [9.79, 1.902, 14.74], [6.319, 9.997, 11.657], [7.532, 2.64, 19.412], [2.19, 5.642, 11.982], [4.326, 9.563, 17.712], [0.737, 4.635, 16.506], [0.571, 10.029, 15.734], [6.115, 0.233, 18.134], [5.822, 3.367, 14.101]]}, "structure_after_r2SCAN": {"cell_angstrom": [10.5, 10.5, 29.0], "elements": "Si Si Si Si O Si O O O O O O O O Si O Si O O O O Si Si O Si O Si Si O Si O Si O O Si O O Si Si O Si O O O Si O Si O O O O O O O O Si O O O Si O O O O O O Si O O O Si O O O O Hf Hf Hf O O Hf O Hf O Hf O O Hf O O Hf Hf O O Hf Hf O O Hf Hf O O O O Hf O O Hf O Hf O O Hf O O O O O O O Hf O O O O Hf Hf O O O O O Hf Hf O O O O O O O O Hf Hf Eu Eu O O O Eu Eu Eu O O Eu O Eu O O Eu O O O O", "tags": "10110101010010101001100110010000001010010001110011011111001011010101111012222222211112211112212111111122111221212121221211121121221112221212222211111111111111111111", "positions_angstrom": [[5.872, 10.615, 14.67], [0.029, 0.477, 6.124], [3.242, 5.991, 13.239], [2.013, 0.297, 9.668], [0.359, 4.674, 5.485], [1.004, 1.825, 11.867], [9.82, 3.483, 7.507], [10.133, 1.735, 11.076], [0.684, 6.24, 7.695], [7.343, 0.514, 15.27], [0.181, 1.954, 5.473], [3.672, 9.9, 7.776], [9.969, 7.543, 9.955], [10.15, 7.222, 5.496], [4.467, 3.876, 9.454], [7.643, 7.976, 5.574], [10.3, 6.193, 9.086], [6.54, 6.491, 7.372], [8.519, 3.264, 5.204], [5.537, 10.422, 9.639], [6.361, 8.874, 16.762], [5.299, 6.483, 8.384], [2.772, 0.63, 7.175], [2.443, 7.11, 14.086], [8.679, 1.586, 10.411], [7.267, 3.893, 7.426], [9.726, 9.904, 8.645], [1.794, 4.632, 10.93], [4.418, 3.445, 7.875], [9.18, 8.419, 6.0], [9.658, 9.838, 5.325], [4.358, 3.107, 6.305], [4.987, 6.878, 5.293], [2.139, 1.494, 8.403], [8.782, 5.616, 13.218], [1.559, 10.446, 6.333], [6.459, 5.637, 18.208], [0.732, 6.16, 6.065], [6.57, 6.749, 5.784], [5.045, 7.925, 9.096], [3.713, 6.039, 5.956], [9.44, 8.628, 7.62], [3.912, 6.239, 7.56], [5.245, 3.176, 10.665], [4.416, 9.43, 9.135], [7.779, 8.668, 11.227], [8.556, 4.02, 8.381], [9.779, 0.637, 7.569], [7.682, 1.425, 11.671], [1.315, 3.433, 12.026], [2.232, 6.563, 5.563], [2.16, 1.243, 10.953], [5.377, 5.326, 9.513], [10.095, 8.389, 12.511], [8.353, 2.99, 9.631], [9.119, 7.826, 11.368], [7.074, 5.351, 5.133], [8.817, 5.601, 8.704], [8.552, 4.072, 12.87], [9.993, 3.36, 5.896], [0.513, 5.112, 10.074], [1.029, 0.908, 13.211], [3.708, 4.437, 5.608], [0.658, 9.942, 9.406], [3.584, 1.677, 6.216], [4.768, 6.127, 12.713], [7.146, 3.866, 5.802], [2.922, 4.136, 9.895], [3.092, 9.62, 10.085], [8.63, 0.139, 9.634], [0.803, 1.228, 14.823], [5.812, 2.971, 5.571], [2.614, 3.888, 18.777], [1.193, 7.273, 23.644], [8.196, 7.273, 23.636], [4.696, 0.654, 22.166], [6.445, 3.319, 23.266], [8.195, 0.656, 22.168], [6.445, 4.789, 21.874], [9.947, 7.318, 21.681], [9.944, 3.318, 23.273], [5.635, 1.154, 13.425], [6.406, 4.858, 15.573], [8.098, 4.299, 16.424], [1.184, 10.514, 17.874], [6.446, 7.317, 21.681], [9.946, 4.789, 21.882], [4.486, 4.813, 18.27], [8.54, 6.309, 11.764], [4.647, 6.02, 20.073], [6.912, 7.904, 15.145], [8.196, 5.904, 22.163], [8.191, 4.466, 23.694], [1.198, 6.577, 19.938], [1.196, 5.906, 22.169], [8.45, 4.837, 18.273], [7.933, 8.446, 19.119], [10.388, 9.107, 18.47], [1.199, 5.261, 18.194], [3.118, 2.114, 19.549], [3.08, 6.292, 18.018], [8.806, 8.378, 15.579], [2.942, 2.07, 21.684], [2.944, 10.042, 21.882], [9.756, 2.088, 19.534], [1.189, 1.122, 19.904], [4.653, 0.791, 20.051], [1.193, 0.656, 22.169], [6.447, 2.066, 21.683], [6.457, 7.203, 19.555], [2.941, 7.32, 21.685], [10.302, 3.901, 18.833], [4.695, 5.905, 22.165], [4.934, 8.453, 19.379], [4.697, 7.271, 23.639], [2.534, 9.075, 18.436], [9.944, 10.041, 21.877], [4.696, 4.464, 23.692], [2.906, 1.141, 17.866], [6.446, 10.038, 21.877], [6.473, 1.841, 19.574], [8.242, 0.823, 20.12], [8.237, 6.07, 20.087], [1.195, 2.024, 23.644], [10.161, 5.964, 13.931], [9.74, 7.602, 19.54], [2.945, 3.318, 23.269], [9.968, 1.151, 17.836], [8.194, 9.715, 23.694], [1.192, 9.716, 23.694], [9.835, 6.332, 18.038], [4.896, 3.856, 16.53], [3.12, 7.55, 19.545], [2.944, 8.568, 23.27], [4.696, 9.713, 23.693], [1.195, 4.466, 23.696], [6.005, 9.172, 13.882], [8.195, 2.023, 23.643], [4.951, 3.203, 19.352], [4.694, 2.022, 23.638], [2.945, 4.791, 21.88], [9.944, 2.069, 21.687], [6.446, 8.567, 23.266], [9.944, 8.567, 23.267], [0.938, 4.196, 14.502], [0.43, 8.04, 14.441], [5.602, 6.567, 15.795], [7.517, 6.099, 14.144], [3.131, 4.502, 13.989], [7.913, 2.164, 13.803], [6.215, 4.773, 11.88], [4.159, 2.584, 14.761], [2.012, 2.225, 15.214], [4.605, 0.398, 15.625], [8.301, 9.956, 17.266], [9.988, 2.181, 14.784], [6.302, 10.163, 11.607], [7.942, 3.19, 19.266], [2.29, 5.811, 11.877], [4.688, 10.049, 17.75], [1.125, 5.181, 16.331], [0.838, 10.368, 15.754], [6.529, 0.795, 17.979], [6.109, 3.684, 13.993]]}, "run_times": ["melt and quench of 2 cells with the learned potential PET-MAD, 64 runs (164 atoms): 2,331 to 5,099 s each on 4 vCPUs (AMD EPYC, Intel Xeon).", "r²SCAN relaxation in VASP, 128 runs (164 atoms): 930 to 4,250 s each on 16 vCPUs (AMD EPYC, Intel Xeon).", "HSE06 single point in VASP, 4 runs (164 atoms): 1,273 to 1,551 s each on 16 vCPUs (AMD EPYC)."]}